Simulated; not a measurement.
{"formula": "CaCu3Ni4O12", "space_group": "Im-3", "property": "relaxed structure and formation energy", "method": {"name": "r²SCAN+U (U = 2.4 eV on Ni)", "program": "dft", "known_error": "On oxides and halides with a U in our tests, it missed measured formation enthalpies by 0.03 eV per atom and volumes by 1% on average. Its competing phases and elements may have used any of our builds. Put on one zero, their energies agreed within 0.13 meV per atom in nine of ten, but about one magnetic run in fifty ended in another state."}, "notes": ["A learned potential took the relaxation's first steps, and DFT finished it. No distortion of lower symmetry was looked for, except any that an order of spins or orbitals brings, so the crystal may be unstable against one.", "The hull is built from a list of measured and predicted phases of these elements, in the same method. Most of those were relaxed by a learned potential and then loosely by DFT, which in a few left the potential's cell as it was.", "The energies of the metals with a U, and of O₂, F₂ and Cl₂, each have a shift that is fitted to measured formation enthalpies.", "The states at the Fermi level are averaged over about 0.1 eV.", "The formation energy is relative to fcc Ca, fcc Cu, Ni's fitted energy and O₂'s fitted energy.", "Our list of phases has no other structure of this formula, so none was compared.", "The relaxed crystal is itself among the listed phases, one from the Materials Project.", "r²SCAN binds monovalent Cu in oxides too weakly against divalent Cu and the metal, by about 0.1 eV for each Cu atom in our test against measurement. So it makes Cu₂O unstable against CuO and Cu, though the real one is stable.", "r²SCAN+U can choose the wrong magnetic order, or give one to a crystal that really has none."], "caution": "Some of these results are doubtful; see the notes after them.", "values": {"formation_energy_eV_per_atom": -1.101, "energy_above_hull_meV_per_atom": 42, "band_gap_eV": 0.0, "states_at_fermi_level_per_eV_per_atom": 0.19, "unenhanced_sommerfeld_coefficient_mJ_per_K2_per_mol_of_atoms": 0.45, "density_g_per_cm3": 5.94, "volume_Å3_per_atom": 9.19, "magnetic_order": "ferromagnetic", "kind_of_order_is_decided_in_this_method": true, "net_moment_μB_per_formula_unit": 3.0, "dimensions_of_bonding": 3, "is_polar": false, "nearest_neighbours_Å": {"Cu–O": 1.84, "Ni–O": 1.92, "Ca–O": 2.55}, "neighbours": {"Ca": "12 O at 2.55 Å [CaO₁₂ icosahedron]", "Cu": "4 O at 1.84 Å [CuO₄ square, angles 85 to 95°]", "Ni": "6 O at 1.92 Å [NiO₆ octahedron]", "O": "1 Cu at 1.84 Å, 2 Ni at 1.92 Å and 1 Ca at 2.55 Å"}, "shortest_distances_of_other_pairs_Å": {"Ca–Ni": 3.1, "Cu–Ni": 3.1, "Ca–Cu": 3.58, "Cu–Cu": 3.58, "Ni–Ni": 3.58}, "lowest_mixture_of_other_formulas": [{"formula": "Ni7O8", "space_group": "Fm-3m", "share_of_atoms": 0.429, "formation_energy_eV_per_atom": -1.166, "structure_is_from": "our own calculations"}, {"formula": "CaCu2O4", "space_group": "I4_1/a", "share_of_atoms": 0.35, "formation_energy_eV_per_atom": -1.586, "structure_is_from": "the Materials Project"}, {"formula": "Cu3O4", "space_group": "P2_1/c", "share_of_atoms": 0.117, "formation_energy_eV_per_atom": -0.753, "structure_is_by_analogy": true}, {"formula": "O2", "share_of_atoms": 0.105}], "energy_above_that_mixture_meV_per_atom": 42}, "structure": {"cell": {"a": 7.163}, "sites": [["Ca", "2a", 0, 0, 0], ["Cu", "6b", 0, 0.5, 0.5], ["Ni", "8c", 0.25, 0.25, 0.25], ["O", "24g", 0, 0.1738, 0.311]], "relaxed_in": "r²SCAN+U (U = 2.4 eV on Ni)", "before_relaxation": {"source": "a calculated one from the Materials Project", "space_group": "Im-3", "cell": {"a": 7.272}, "sites": [["Ca", "2a", 0, 0, 0], ["Cu", "6b", 0, 0.5, 0.5], ["Ni", "8c", 0.25, 0.25, 0.25], ["O", "24g", 0, 0.1712, 0.3105]]}}, "notes_on_the_results": {"notes": ["Through its 12 O, Ca shares faces with 8 Ni, and edges with 6 Cu. Through its 4 O, Cu shares edges with 2 Ca, and corners with 8 Ni. Through its 6 O, Ni shares faces with 2 Ca, and corners with 6 Cu and 6 Ni (Ni–O–Ni 137°).", "Occupations of the d shells' natural orbitals, out of 1 for each spin, with U = 2.4 eV on Ni: Ni, majority 1.00, 0.99 × 2, 0.81 × 2 and minority 1.00, 0.99 × 2, 0.28 × 2.", "The electrons with a U may settle in several states, and this is the lowest that a search found in this cell.", "The crystal comes out as a metal with its U, which suits insulators: a U favours moments, and an order of charges or orbitals that would open a gap can be missed."]}, "run_times": {"relaxation_and_ground_state": ["The learned potential PET-OMat, first guess at the structure, which DFT may not use (20 atoms): 12 s on 4 vCPUs (AMD EPYC).", "r²SCAN+U single point, 22 runs (20 atoms): from 7 s (3×3×3 k-mesh, spin-polarised, light settings) to 62 s (4×4×4 k-mesh, spin-polarised) on 4 vCPUs (AMD EPYC), summing to 7.8 min.", "r²SCAN+U single point, 11 runs (spin-polarised): from 11 s (20 atoms, 6×6×6 k-mesh, light settings) to 3.5 min (80 atoms, 128 k-points) on 16 vCPUs, summing to 9.7 min.", "r²SCAN+U search for the lowest filling of the orbitals, 3 runs (20 atoms, 3×3×3 k-mesh, spin-polarised, light settings): 11 to 17 s each on 4 vCPUs (AMD EPYC), summing to 44 s.", "r²SCAN+U relaxation, 3 runs (spin-polarised): from 18 s (20 atoms, 6×6×6 k-mesh, 6 steps) to 2.8 min (80 atoms, 64 k-points, 5 steps) on 16 vCPUs (AMD EPYC), summing to 4.5 min.", "r²SCAN+U single point (20 atoms, 6×6×6 k-mesh, spin-polarised, light settings): 2.6 min on 16 vCPUs (AMD EPYC).", "r²SCAN+U single point with band energies, 2 runs (20 atoms, 8×8×8 k-mesh, spin-polarised): 12 s (bands at 2 k-points) and 25 s (bands at 90 k-points) on 16 vCPUs (AMD EPYC).", "Together these used 5.2 vCPU-hours."]}}